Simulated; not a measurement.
{"formula": "VTe4O12", "space_group": "P1", "property": "band gap and magnetic moments under pressure", "method": {"name": "r²SCAN, from cells of slightly less and more volume with the shape and atoms relaxed, at 0 K", "program": "dft", "known_error": "In our tests of r²SCAN on nine mostly stiff crystals without moments, the gap's dE/d ln V was on average 1.0 eV from the measured one and its dE/dP 7 meV per GPa, though a soft crystal's error per GPa can be many times that, and those tests say nothing of a magnet's slopes."}, "notes": ["The slopes leave out spin–orbit coupling, which can change them.", "The remaining notes are on the crystal's structure and ground state.", "r²SCAN can choose the wrong magnetic order, or give one to a crystal that really has none."], "caution": "Some of these results are doubtful; see the notes after them.", "values": {"gap_slope_with_pressure_meV_per_GPa": 11.0, "gap_slope_with_log_volume_eV": -0.62, "least_direct_gap_slope_with_log_volume_eV": -0.84, "log_moment_slope_with_log_volume": 0.07, "hydrostatic_bulk_modulus_GPa": 56.9}, "structure": {"cell": {"a": 5.029, "b": 5.789, "c": 8.09, "alpha": 77.93, "beta": 89.1, "gamma": 88.07}, "sites": [["V", "1a", 0.001, 0.0076, -0.0023], ["Te", "1a", 0.035, 0.3135, 0.6643], ["Te", "1a", 0.065, 0.4005, 0.2233], ["Te", "1a", 0.5016, 0.8499, 0.2148], ["Te", "1a", 0.4972, 0.7753, 0.6625], ["O", "1a", 0.1363, 0.2911, 0.9004], ["O", "1a", 0.1891, 0.0296, 0.2448], ["O", "1a", 0.1837, 0.6293, 0.6065], ["O", "1a", 0.3095, 0.8229, 0.0106], ["O", "1a", 0.322, 0.1381, 0.5961], ["O", "1a", 0.3636, 0.5389, 0.3091], ["O", "1a", 0.6392, 0.8539, 0.4345], ["O", "1a", 0.6993, 0.1201, 0.1062], ["O", "1a", 0.7066, 0.4679, 0.7091], ["O", "1a", 0.8156, 0.6999, 0.1389], ["O", "1a", 0.8848, 0.0052, 0.7862], ["O", "1a", 0.888, 0.3413, 0.4339]], "relaxed_in": "r²SCAN", "starting_structure": "a calculated one from the Alexandria database"}, "ground_state": {"method": "r²SCAN", "program": "dft", "energy_above_hull_meV_per_atom": 120, "band_gap_eV": 0.97, "band_gap_with_spin_orbit_eV": 0.96, "magnetic_order": "antiferromagnetic", "kind_of_order_is_decided_in_this_method": false}, "notes_on_the_results": {"notes": ["With 2% less and more volume (steps of 0.02 in ln V), and the shape and atoms relaxed, in the same magnetic order, the pressure changes by +1.22 and −1.05 GPa, which is a bulk modulus of 56.9 GPa. Each 1% of volume changes a by 0.25%, b by 0.38% and c by 0.41%, and the angles too.", "The r²SCAN gap changes by +11 meV when squeezed and by −14 meV when stretched, so dE/d ln V is −0.62 eV and dE/dP is 11.0 meV per GPa.", "The least direct gap changes by +16 meV when squeezed and by −18 meV when stretched, so its dE/d ln V is −0.84 eV and its dE/dP is 14.8 meV per GPa.", "The integral of the spin density's size, which is 0.08 μB per atom, changes by −0.15% when squeezed and by +0.11% when stretched, so d ln m/d ln V is 0.07.", "A slope of under 1 eV in the volume is within the method's error, so even its sign is unsure.", "The remaining notes are on the crystal's structure and ground state.", "The magnetic order is undecided, since the lowest states are too close to rank with confidence.", "The gap depends on the order: in r²SCAN and on the same k-points, another state, with a net moment of 1.0 μB per formula unit, has a gap that is 0.12 eV narrower.", "Without a U, the gap in r²SCAN of a compound with moments on an open d shell can be several times too narrow."]}, "run_times": {"this_property": ["r²SCAN relaxation in a fixed cell, 11 runs (34 atoms, 96 k-points, spin-polarised): from 2.5 min (5 steps) to 4.8 min (8 steps) on 16 vCPUs (AMD EPYC), summing to 41 min.", "r²SCAN single point with band energies, 3 runs (34 atoms, 96 k-points, bands at 45 k-points, spin-polarised): 99 s to 2.1 min each on 16 vCPUs (AMD EPYC), summing to 5.6 min.", "Together these used 13 vCPU-hours."]}}